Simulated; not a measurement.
{"material": "amorphous B₆₁Si₂₃Y₁₆ oxide", "family": "silicate glasses and oxynitrides", "design": {"base": "B", "second": "Y", "second_percent": 16, "third": "Si", "third_percent": 23, "fourth": null, "fourth_percent": 0, "nitrogen": 0}, "nominal_atomic_percent": {"B": 23.33, "O": 61.76, "Si": 8.8, "Y": 6.12}, "method": "One cell of this glass, which learned potentials quenched from the melt and DFT then relaxed. One cell's values scatter about the glass's. Springs kept the hot anions from pairing. So fast a quench leaves more disorder than a real glass has, and the composition may really crystallise or unmix. VASP then calculated the cells in r²SCAN+rVV10 at one k-point, without spin. A learned potential proposes how the ions follow a strain or a field, and directions in which it slides are pinned. That can leave one cell's modulus a fifth too high. The moduli are Voigt's averages, an upper bound. Neighbours are counted within 1.32 times the cation's usual distance to its three nearest anions, and their means are over the cations. The mean bond length averages each kind of bond's median. The formation energy is from the elements' crystals and molecules, with no correction. The electrons' responses are plain r²SCAN's. The spectrum is of independent electrons on a finer mesh, with the empty bands raised by HSE06's shift. Tauc's line is fitted where α is 30,000 to 200,000 per cm, and no gap is given where it ends well below the cells' lowest transitions. The index is at 633 nm, from ε∞ in a finite field, with that spectrum's dispersion.", "check_against_measurements": {"summary": "Against measurements on dense films and bulk glasses of oxides and oxynitrides, this method's mean error, and its root-mean-square error in a change, were: density 1% low and 5% (45 cases); Young's modulus 18% low and 21% (29 cases); index 1% high and 3% (34 cases); dielectric constant κ 3% low and 37% (76 cases); Tauc gap 13% low and 23% (31 cases, and 1 with no value). Over amorphous materials of all sorts, they were 1% high and 2% for 50 bond lengths, and 1% high and 13% for 53 coordination numbers. No formation energy or thermal conductivity was compared.", "properties": {"density": {"bar": "met", "least_change_taken_as_resolved": "12%"}, "Young's modulus": {"bar": "missed, with an error in a change of 21% (23% among films), against a bar of 11% and 64% for predicting no change", "least_change_taken_as_resolved": "26%"}, "refractive index": {"bar": "missed, with an error in a change of 4.1% among films, against a bar of 3.5% and 19% for predicting no change", "least_change_taken_as_resolved": "7%"}, "dielectric constant κ": {"bar": "missed, with an error in a change of 37% (45% among films), against a bar of 15% and 90% for predicting no change", "least_change_taken_as_resolved": "57%"}, "Tauc gap": {"bar": "missed, with an error in a change of 23%, against a bar of 9% and 39% for predicting no change", "least_change_taken_as_resolved": "26%"}, "mean bond length": {"bar": "missed, with an error in a change of 2.7% among films, against a bar of 2% and 22% for predicting no change", "least_change_taken_as_resolved": "4%"}, "mean coordination number": {"bar": "missed, with an error in a change of 13% (15% among films), against a bar of 10% and 69% for predicting no change", "least_change_taken_as_resolved": "17%"}}}, "atoms_in_the_cell": {"B": 24, "O": 63, "Si": 9, "Y": 6}, "density_g_per_cm3": 2.708, "youngs_modulus_gpa": 57.196, "mean_coordination": 4.026, "mean_bond_length_angstrom": 1.722, "formation_energy_ev_per_atom": -2.839, "static_dielectric_constant": 5.786, "refractive_index": 1.584, "tauc_gap_ev": 6.823, "bulk_modulus_gpa": 41.337, "shear_modulus_gpa": 22.529, "electronic_dielectric_constant": 2.473, "hse06_gap_between_levels_at_gamma_ev": 6.389, "failures": [], "structure_from_the_learned_potential": {"cubic_cell_side_angstrom": 10.813, "positions_angstrom": {"B": [[7.184, 10.01, 0.385], [5.517, 6.068, 7.69], [2.527, 8.405, 3.173], [10.434, 7.531, 10.232], [2.044, 8.332, 6.998], [8.517, 5.689, 2.641], [1.004, 1.854, 7.062], [0.184, 9.916, 10.588], [3.764, 5.472, 9.242], [0.14, 0.24, 1.901], [2.645, 3.101, 8.942], [5.682, 8.337, 8.26], [2.409, 10.533, 7.392], [4.691, 7.768, 2.322], [6.697, 8.606, 5.964], [8.687, 2.9, 3.901], [5.664, 4.09, 10.774], [9.846, 3.665, 1.977], [3.719, 2.011, 3.307], [9.039, 9.729, 3.083], [1.183, 2.408, 2.544], [2.854, 2.54, 5.361], [6.278, 6.149, 3.522], [3.414, 6.551, 0.512]], "O": [[10.408, 2.025, 7.123], [7.942, 7.961, 6.075], [9.804, 7.773, 8.99], [3.82, 10.285, 0.231], [8.156, 3.675, 6.847], [10.6, 10.274, 9.324], [5.928, 2.794, 10.399], [1.526, 5.46, 4.56], [7.036, 0.367, 0.806], [6.159, 4.544, 1.119], [3.256, 6.574, 9.962], [0.738, 1.108, 2.733], [3.53, 3.745, 5.569], [5.379, 5.481, 4.23], [5.441, 0.564, 9.193], [1.981, 7.158, 6.275], [1.423, 0.495, 6.968], [1.608, 2.709, 8.167], [5.969, 8.918, 7.071], [4.067, 0.996, 2.316], [9.691, 2.955, 4.81], [4.188, 5.842, 7.844], [8.311, 6.209, 1.342], [7.808, 9.24, 2.726], [4.764, 3.002, 3.292], [0.191, 8.566, 0.118], [9.82, 10.316, 2.171], [3.582, 2.332, 9.52], [0.418, 3.392, 2.073], [10.438, 4.694, 6.858], [6.487, 0.551, 3.595], [3.403, 1.52, 4.652], [9.439, 3.89, 0.591], [4.319, 7.588, 0.943], [5.908, 7.076, 2.532], [2.564, 9.552, 2.442], [4.861, 8.866, 9.164], [1.241, 8.427, 8.099], [9.565, 4.887, 2.816], [7.648, 5.979, 3.657], [2.981, 10.677, 8.61], [2.481, 2.772, 2.846], [7.371, 3.056, 4.158], [8.12, 5.555, 9.704], [9.89, 9.407, 6.885], [7.241, 8.822, 10.748], [2.759, 9.4, 6.609], [9.445, 9.578, 4.384], [6.164, 7.058, 8.545], [8.946, 2.614, 2.546], [2.992, 5.642, 1.365], [5.121, 9.344, 2.416], [1.563, 2.584, 5.861], [10.32, 7.234, 5.37], [2.717, 4.487, 8.988], [3.619, 7.567, 3.258], [1.365, 8.092, 3.807], [5.028, 4.999, 9.933], [6.193, 8.963, 4.776], [10.48, 6.274, 10.702], [5.453, 2.75, 7.637], [0.614, 0.062, 0.623], [6.345, 5.54, 6.801]], "Si": [[1.063, 6.937, 4.893], [10.574, 9.053, 8.276], [4.262, 10.332, 9.504], [6.442, 9.822, 3.413], [3.841, 10.331, 1.823], [5.159, 2.164, 9.062], [9.669, 3.27, 6.411], [9.144, 5.371, 0.13], [9.41, 8.56, 5.6]], "Y": [[6.562, 2.233, 2.165], [5.909, 3.609, 5.676], [1.879, 4.695, 6.804], [8.467, 5.713, 7.539], [3.377, 4.846, 3.304], [6.398, 6.716, 0.165]]}}, "structure_relaxed_by_dft": {"cubic_cell_side_angstrom": 10.798, "positions_angstrom": {"B": [[7.177, 10.013, 0.371], [5.485, 6.04, 7.678], [2.513, 8.388, 3.176], [10.433, 7.541, 10.223], [2.043, 8.308, 6.977], [8.526, 5.703, 2.643], [0.999, 1.826, 7.055], [0.204, 9.934, 10.563], [3.73, 5.46, 9.243], [0.153, 0.256, 1.898], [2.622, 3.068, 8.969], [5.66, 8.317, 8.251], [2.418, 10.5, 7.359], [4.68, 7.759, 2.32], [6.671, 8.584, 5.95], [8.693, 2.907, 3.885], [5.66, 4.094, 10.768], [9.854, 3.662, 1.964], [3.735, 2.017, 3.314], [9.024, 9.714, 3.06], [1.198, 2.417, 2.553], [2.866, 2.537, 5.366], [6.283, 6.158, 3.521], [3.384, 6.555, 0.511]], "O": [[10.387, 2.002, 7.109], [7.916, 7.935, 6.073], [9.787, 7.779, 8.986], [3.802, 10.283, 0.233], [8.137, 3.657, 6.828], [10.588, 10.283, 9.301], [5.934, 2.802, 10.374], [1.513, 5.423, 4.552], [7.03, 0.384, 0.8], [6.173, 4.542, 1.128], [3.217, 6.576, 9.947], [0.754, 1.119, 2.739], [3.53, 3.757, 5.56], [5.386, 5.478, 4.228], [5.438, 0.559, 9.184], [1.958, 7.124, 6.266], [1.421, 0.467, 6.934], [1.605, 2.662, 8.178], [5.932, 8.885, 7.053], [4.066, 0.999, 2.32], [9.695, 2.958, 4.8], [4.153, 5.821, 7.837], [8.31, 6.212, 1.336], [7.787, 9.242, 2.685], [4.782, 3.01, 3.295], [0.209, 8.581, 0.116], [9.825, 10.313, 2.172], [3.577, 2.317, 9.558], [0.442, 3.398, 2.059], [10.428, 4.679, 6.865], [6.491, 0.564, 3.595], [3.435, 1.518, 4.669], [9.437, 3.891, 0.58], [4.307, 7.581, 0.941], [5.904, 7.073, 2.524], [2.552, 9.539, 2.448], [4.857, 8.849, 9.171], [1.233, 8.428, 8.073], [9.568, 4.891, 2.815], [7.657, 6.001, 3.662], [2.985, 10.651, 8.58], [2.495, 2.779, 2.877], [7.374, 3.07, 4.137], [8.113, 5.558, 9.686], [9.871, 9.39, 6.86], [7.231, 8.827, 10.713], [2.778, 9.36, 6.584], [9.411, 9.53, 4.362], [6.137, 7.032, 8.534], [8.95, 2.612, 2.53], [2.97, 5.647, 1.372], [5.107, 9.342, 2.412], [1.578, 2.581, 5.872], [10.287, 7.199, 5.366], [2.693, 4.461, 9.007], [3.616, 7.557, 3.266], [1.351, 8.057, 3.804], [5.001, 5.009, 9.947], [6.189, 8.945, 4.752], [10.48, 6.278, 10.691], [5.399, 2.751, 7.627], [0.63, 0.097, 0.616], [6.315, 5.506, 6.795]], "Si": [[1.04, 6.898, 4.886], [10.553, 9.056, 8.257], [4.252, 10.316, 9.493], [6.431, 9.818, 3.401], [3.825, 10.324, 1.823], [5.144, 2.157, 9.06], [9.658, 3.258, 6.405], [9.144, 5.374, 0.122], [9.381, 8.531, 5.589]], "Y": [[6.569, 2.242, 2.152], [5.896, 3.586, 5.648], [1.896, 4.68, 6.818], [8.443, 5.698, 7.51], [3.379, 4.856, 3.311], [6.396, 6.729, 0.159]]}}, "run_times": ["melt and quench on the learned potential PET-MAD-S 1.6 (with VASP's single points, to correct its pressure), 6 runs (102 atoms): 3,159 to 7,016 s each on 4 vCPUs (AMD EPYC, Intel Xeon).", "r²SCAN+rVV10 relaxation in VASP, 6 runs (102 atoms): 254 to 556 s each on 16 vCPUs (AMD EPYC, Intel Xeon).", "r²SCAN response to a field in VASP, 4 runs (102 atoms): 812 to 1,763 s each on 16 vCPUs (AMD EPYC, Intel Xeon).", "r²SCAN+rVV10 force constants in VASP, 4 runs (102 atoms): 407 to 1,112 s each on 16 vCPUs (AMD EPYC, Intel Xeon).", "r²SCAN+rVV10 elastic constants in VASP, 6 runs (102 atoms): 696 to 916 s each on 16 vCPUs (AMD EPYC, Intel Xeon).", "HSE06 levels in VASP, 4 runs (102 atoms): 114 to 207 s each on 16 vCPUs (AMD EPYC).", "r²SCAN optical spectrum in VASP, 4 runs (102 atoms): 366 to 490 s each on 16 vCPUs (AMD EPYC)."]}